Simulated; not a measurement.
{"formula": "SrRuTeO6", "space_group": "P312", "property": "magnetic ground state among collinear orders", "method": {"name": "r²SCAN", "program": "dft", "known_error": "On insulators without a U in our tests, it told rightly whether a magnet has a net moment or is an antiferromagnet in 124 of 135, missed measured ordered moments by 0.4 μB on average, and gave an order to 9 of 22 that really have none. Its competing phases and elements may have used one too. Put on one zero, their energies agreed within 0.13 meV per atom in nine of ten, but about one magnetic run in fifty ended in another state."}, "notes": ["The moments are spins alone, and a site's is that within a sphere whose radius is about 0.4 of its atom's shortest bond. That holds only a third to three quarters of a 4d or 5d ion's spin.", "The values with spin–orbit coupling rest on a further run, with no atom moved and the spins started along c. All the others leave it out.", "The magnetic orders were compared without spin–orbit coupling, which is strong on Ru, and can change which is lowest."], "caution": "Some of these results are doubtful; see the notes after them.", "values": {"magnetic_order": "antiferromagnetic", "kind_of_order_is_decided_in_this_method": false, "net_moment_μB_per_formula_unit": 0.0, "site_moments_μB": {"Ru": [1.16, -1.16], "O": [0.06, -0.06]}, "with_spin_orbit": {"sizes_of_spin_moments_μB": {"Ru": 1.16}}, "without_it_on_the_same_k_points": {"sizes_of_spin_moments_μB": {"Ru": 1.16}}, "list_of_orders": [{"order": "the ground state's order (spins opposed in none of the Ru–Ru pairs at 5.24 Å and all at 5.36 Å)", "energy_meV_per_magnetic_atom": -1.0}, {"order": "spins opposed in none of the Ru–Ru pairs at 5.24 Å and half at 5.36 Å", "energy_meV_per_magnetic_atom": -0.5}, {"order": "parallel spins", "energy_meV_per_magnetic_atom": 0}, {"order": "spins opposed in 1/3 of the Ru–Ru pairs at 5.24 Å and all at 5.36 Å", "energy_meV_per_magnetic_atom": 7.0}]}, "structure": {"cell": {"a": 5.241, "c": 5.361}, "sites": [["Sr", "1a", 0, 0, 0], ["Ru", "1d", "1/3", "2/3", 0.5], ["Te", "1f", "2/3", "1/3", 0.5], ["O", "6l", 0.3829, 0.0069, 0.7036]], "relaxed_in": "r²SCAN", "starting_structure": "a calculated one from the Alexandria database"}, "ground_state": {"method": "r²SCAN", "program": "dft", "energy_above_hull_meV_per_atom": 0}, "notes_on_the_results": {"notes": ["By their coarse meshes of k-points, the list's energies can be several meV off.", "The magnetic order is undecided, since the lowest states are too close to rank with confidence. One of them has a net moment of 2.0 μB per formula unit, and the values are for another. Spins are parallel out to 5.24 Å, and opposed in all of the Ru–Ru pairs at 5.36 Å and in all at 7.50 Å. The spins form alternating (001) layers, 5.4 Å apart.", "This is the lowest state found from eight collinear starts. The list's distances and energies, per Ru, are from rougher runs with fewer k-points, on the structure relaxed from parallel spins. With the full k-points, and relaxed only where that promised a gain, this state lies 1.0 meV per Ru below parallel spins. Relaxing this order promised next to no gain, so its structure is the one to which the parallel start relaxed. The gap depends on the order: in r²SCAN and on the same k-points, another state, with a net moment of 2.0 μB per formula unit, has a gap that is 0.10 eV narrower. The list leaves out further states, from +14.1 up.", "Without a U, the gap in r²SCAN of a compound with moments on an open d shell can be several times too narrow."]}}